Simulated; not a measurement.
{"formula": "Sc2Rh5SiB2", "space_group": "P4/mbm", "property": "vacancy", "of": {"defect": "Rh vacancy", "site": ["Rh", "2c", 0, 0.5, 0.5], "charge": 0}, "method": {"name": "r²SCAN supercell, relaxed in a fixed cell", "program": "dft", "known_error": "In 25 pure metals the vacancy's energy was 0.3 eV from the measured one on average and up to 1.1 eV off; no alloy or metallic compound was checked, and of magnetic compounds only two oxides, whose O vacancies were 0.3 and 0.9 eV too high."}, "notes": ["It is in a supercell of 60 atoms that repeats every 9.3 Å.", "In the compound the chemical potential of Rh is at most its element's, and wherever it is lower, the vacancy costs less by as much.", "An element's sites are numbered in the order in which the structure lists them."], "values": {"formation_energy_with_its_atom_put_in_its_element_eV": 2.46, "the_same_with_no_atom_moved_eV": 2.8, "element_as": "fcc Rh (space group Fm-3m)", "change_of_net_moment_muB": 0.0}, "structure": {"cell": {"a": 9.106, "c": 3.105}, "sites": [["Sc", "4g", 0.1745, 0.6745, 0], ["Rh", "2c", 0, 0.5, 0.5], ["Rh", "8j", 0.071, 0.2123, 0.5], ["Si", "2a", 0, 0, 0], ["B", "4g", 0.3759, 0.8759, 0]], "relaxed_in": "r²SCAN", "starting_structure": "a calculated one from the Materials Cloud three-dimensional crystals database, as copied in the data set Massive Atomic Diversity"}, "ground_state": {"method": "r²SCAN", "program": "dft", "energy_above_hull_meV_per_atom": 0, "magnetic_order": "none"}, "notes_on_the_results": {"notes": ["Of the sites that DFT relaxed, the cheapest is Rh1.", "Relaxing moves the nearest atoms: 4 B by 0.04 Å inwards.", "A learned potential (PET-OMat) gave DFT its first guesses, and found no other low minimum by pushing the atoms around this vacancy. Also relaxed: Rh2, 0.49 eV higher (its largest move is Si's 0.16 Å). That comparison is only on the relaxation's coarser k-points."]}, "run_times": {"this_property": ["The learned potential PET-OMat, relaxations of a supercell with a vacancy (59 atoms, 2 defect positions): 25 s on 16 vCPUs (Intel Xeon).", "r²SCAN relaxation in a fixed cell, 3 runs (24 k-points): from 20 s (60 atoms, 4 steps) to 57 s (59 atoms, 5 steps) on 16 vCPUs, summing to 1.9 min.", "r²SCAN single point, 8 runs: from 22 s (59 atoms, 24 k-points) to 1.7 min (59 atoms, 224 k-points) on 16 vCPUs (AMD EPYC), summing to 6.9 min.", "r²SCAN single point (20 atoms, 72 k-points): 20 s on 4 vCPUs (AMD EPYC).", "Together these used 2.5 vCPU-hours.", "Its runs, timed or not, include those on the perfect crystal, but not any shared ones behind its element's energy."]}}